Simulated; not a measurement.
{"formula": "Zr6PtGa", "space_group": "Pm-3", "property": "orbital make-up of the electronic states", "method": {"name": "r²SCAN, with Löwdin's projections of the states", "program": "our DFT code", "known_error": "In our tests on 61 crystals, our DFT code and VASP agreed within 0.05 eV on a centre and 1 point on a share nine times in ten, but another choice of orbitals often changes a share by 10 to 60% of itself, and typically moves a centre by 0.1 eV, or by 0.3 for an early metal's d and 0.7 for a metal's p."}, "notes": ["Our DFT code projects the states on free atoms' orbitals, made orthogonal by Löwdin's method, and our own script averages over energy, so counts and shares are approximate.", "A shell's centre is the mean energy of the middle 80% of its filled states, over all its element's atoms, and its marks are the means around their 10% and 90% points. Its count includes its share of the bonds, so a formally empty shell has one too.", "Energies are from the Fermi level, and states are counted down to −12 eV, or −17 for Zr 4d, Ga 4s and Ga 4p. A shell may have gaps between its marks, so its centre is a mean and needn't be a level. Weight in a distant band can pull a mark far out, and the centre too.", "Densities of states are of both spins, and are converged to about 5%, except beside narrow peaks and in dips. Those at the Fermi level are averaged over about 0.1 eV, so beside a steep edge they take in its tail.", "The rest of the states lies in shells that aren't named, such as most elements' outer s, or in no orbital, as between the atoms. Most metals' empty p shells aren't projected on, so their neighbours' counts and shares take in part of that weight.", "These states are calculated without spin–orbit coupling, which would split Pt 5d."], "caution": "The crystal's structure or ground state is in some doubt; see the notes after the results.", "structure": {"cell": {"a": 5.463}, "sites": [["Zr", "6f", 0.246, 0, 0.5], ["Pt", "1a", 0, 0, 0], ["Ga", "1b", 0.5, 0.5, 0.5]], "relaxed_in": "r²SCAN", "starting_structure": "a calculated one from the Alexandria database"}, "values": {"filled_shells": {"Zr 4d": {"electrons_per_atom": 3.1, "centre_eV": -1.38, "lower_mark_eV": -3.8, "upper_mark_eV": -0.2}, "Pt 5d": {"electrons_per_atom": 8.8, "centre_eV": -3.57, "lower_mark_eV": -4.0, "upper_mark_eV": -2.1}, "Ga 4s": {"electrons_per_atom": 1.2, "centre_eV": -6.65, "lower_mark_eV": -7.2, "upper_mark_eV": -4.3}, "Ga 4p": {"electrons_per_atom": 2.5, "centre_eV": -2.16, "lower_mark_eV": -3.6, "upper_mark_eV": -0.7}}, "states_at_the_fermi_level_per_eV_per_atom": 1.13, "mean_states_per_eV_per_atom_in_ranges_from_the_fermi_level": {"−1.5 to 0 eV": 1.21, "−0.3 to 0 eV": 1.2, "0 to 0.3 eV": 0.79, "0 to 1.5 eV": 0.94}, "shares_at_the_fermi_level_percent": {"Zr 4d": 84, "Pt 5d": 3, "Ga 4p": 2, "the rest": 11}, "states_at_the_fermi_level_per_eV_per_atom_of_its_element": {"Zr 4d": 1.27, "Pt 5d": 0.23, "Ga 4s": 0.038, "Ga 4p": 0.17}}, "ground_state": {"method": "r²SCAN", "program": "our DFT code", "energy_above_hull_meV_per_atom": 42, "magnetic_order": "ferromagnetic", "kind_of_order_is_decided_in_this_method": false}, "notes_on_the_results": {"notes": ["Within 1.5 eV of the Fermi level the density of states, per eV and atom and averaged over about 0.1 eV, is highest (1.65) at +1.10 eV. It stays above half of that from +0.83 to +1.48 eV. Within 1.5 eV of the Fermi level it is lowest (0.38) at +0.35 eV.", "The remaining notes are on the crystal's structure and ground state.", "The magnetic order is undecided, since the lowest states are too close to rank with confidence. DFT often gives a metal weak moments that the real one lacks, so this one's may not be real."]}, "run_times": {"this_property": ["Our DFT code, r²SCAN single point with density of states, 2 runs (8 atoms, 12×12×12 k-mesh for the density of states, spin-polarised): 33 s (7×7×7 k-mesh) and 39 s (10×10×10 k-mesh) on 16 vCPUs (AMD EPYC)."]}}